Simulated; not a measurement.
{"formula": "RbTcCl6", "space_group": "R-3m", "property": "relaxed structure and formation energy", "method": {"name": "r²SCAN+rVV10", "program": "dft"}, "notes": ["A learned potential took the relaxation's first steps, and DFT finished it. No distortion of lower symmetry was looked for, except any that an order of spins or orbitals brings, so the crystal may be unstable against one.", "The hull is built from a list of measured and predicted phases of these elements, in the same method. Most of those were relaxed by a learned potential and then loosely by DFT, which in a few left the potential's cell as it was.", "In our tests the cohesive energies of 22 transition metals missed by 0.4 eV per atom on average, and a compound carries its elements' errors in proportion.", "The density takes Tc's mass number as 98.", "The states at the Fermi level are averaged over about 0.1 eV.", "The formation energy is relative to bcc Rb, hcp Tc and Cl₂ molecules.", "Our list of phases has no other structure of this formula, so none was compared.", "Technetium has no stable isotope, so this crystal is radioactive.", "Without a U, r²SCAN+rVV10 can turn an insulating oxide or halide with moments into a metal.", "r²SCAN+rVV10 can give a metal moments that are too large, or that the real one lacks, and can choose the wrong order."], "caution": "Some of these results are doubtful; see the notes after them.", "structure": {"cell": {"a": 9.231, "c": 8.499}, "sites": [["Rb", "3a", 0, 0, 0], ["Tc", "3b", 0, 0, 0.5], ["Cl", "18h", 0.1181, 0.8819, 0.658]], "relaxed_in": "r²SCAN+rVV10", "before_relaxation": {"source": "a calculated one from the Alexandria database", "space_group": "R-3m", "cell": {"a": 9.733, "c": 8.747}, "sites": [["Rb", "3a", 0, 0, 0], ["Tc", "3b", 0, 0, 0.5], ["Cl", "18h", 0.1128, 0.8872, 0.6547]]}}, "values": {"formation_energy_eV_per_atom": -1.283, "energy_above_hull_meV_per_atom": 53, "cohesive_energy_eV_per_atom": 3.2, "band_gap_eV": 0.0, "states_at_fermi_level_per_eV_per_atom": 0.32, "unenhanced_sommerfeld_coefficient_mJ_per_K2_per_mol_of_atoms": 0.75, "density_g_per_cm3": 3.15, "volume_Å3_per_atom": 26.13, "magnetic_order": "ferromagnetic", "kind_of_order_is_decided_in_this_method": true, "net_moment_μB_per_formula_unit": 2.0, "dimensions_of_bonding": 3, "is_polar": false, "nearest_neighbours_Å": {"Tc–Cl": 2.32, "Rb–Cl": 3.44}, "neighbours": {"Rb": "12 Cl (6 at 3.44 and 6 at 3.47 Å)", "Tc": "6 Cl at 2.32 Å [TcCl₆ octahedron]", "Cl": "1 Tc at 2.32 Å and 2 Rb at 3.44 and 3.47 Å"}, "lowest_mixture_of_other_formulas": [{"formula": "Rb2TcCl6", "space_group": "Fm-3m", "share_of_atoms": 0.562, "formation_energy_eV_per_atom": -1.752, "structure_is_from": "the Materials Project"}, {"formula": "TcCl4", "space_group": "Pbca", "share_of_atoms": 0.312, "formation_energy_eV_per_atom": -1.039, "structure_is_from": "the Materials Project"}, {"formula": "Cl2", "space_group": "Cmce", "share_of_atoms": 0.125, "formation_energy_eV_per_atom": -0.207, "structure_is_from": "the Materials Project"}], "energy_above_that_mixture_meV_per_atom": 53}, "notes_on_the_results": {"notes": ["The Tc ions lie on a symmetry axis and, by a rough count from the net moment, may have their d level partly filled. Uniform strains that split it led to no clearly lower state, but no run started from a Jahn–Teller distortion that alternates from ion to ion. So r²SCAN+rVV10 could have missed a gap that needs such a distortion, or an order of the orbitals or charges."], "on_the_method": {"known_error": "On compounds with a large volume per atom in our tests, it missed measured formation enthalpies by 0.06 eV per atom and volumes by 1.7% on average. Its competing phases and elements may have used any of our builds. Put on one zero, their energies agreed within 0.13 meV per atom in nine of ten, but about one magnetic run in fifty ended in another state."}}, "run_times": {"relaxation_and_ground_state": ["The learned potential PET-MAD, first guess at the structure, which DFT may not use (8 atoms): 12 s on 4 vCPUs (AMD EPYC).", "r²SCAN+rVV10 single point, 8 runs (8 atoms): from 4 s (54 k-points, spin-polarised) to 14 s (100 k-points, spin-polarised, light settings) on 4 vCPUs, summing to 73 s.", "r²SCAN+rVV10 single point, 7 runs (spin-polarised): from 5 s (16 atoms, 80 k-points, light settings) to 1.7 min (32 atoms, 128 k-points) on 16 vCPUs, summing to 3.2 min.", "r²SCAN+rVV10 relaxation, 2 runs (spin-polarised): 16 s (8 atoms, 176 k-points, 5 steps) and 38 s (16 atoms, 256 k-points, 6 steps) on 16 vCPUs.", "r²SCAN+rVV10 single point with band energies, 3 runs (8 atoms, 8×8×8 k-mesh, spin-polarised): from 11 s (bands at 20 k-points) to 21 s (bands at 19 k-points) on 16 vCPUs, summing to 48 s.", "Together these used 85 vCPU-minutes."]}}